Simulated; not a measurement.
{"formula": "C5H12CdCl3N", "space_group": "Cc", "property": "orbital make-up of the electronic states", "method": {"name": "r²SCAN+rVV10, with Löwdin's projections of the states", "program": "our DFT code", "known_error": "In our tests on 61 crystals, our DFT code and VASP agreed within 0.05 eV on a centre and 1 point on a share nine times in ten, but another choice of orbitals often changes a share by 10 to 60% of itself, and typically moves a centre by 0.1 eV, or by 0.3 for an early metal's d and 0.7 for a metal's p."}, "notes": ["Our DFT code projects the states on free atoms' orbitals, made orthogonal by Löwdin's method, and our own script averages over energy, so counts and shares are approximate.", "A shell's centre is the mean energy of the middle 80% of its filled states, over all its element's atoms, and its marks are the means around their 10% and 90% points. Its count includes its share of the bonds, so a formally empty shell has one too.", "In our tests against measurement (in arXiv:1505.05245 and arXiv:2007.11150), r²SCAN put the d states of Zn and Cd 1.6 to 3.2 eV too high.", "Energies are from the valence-band top, and states are counted down to −12 eV, or −17 for Cd 4d. A shell may have gaps between its marks, so its centre is a mean and needn't be a level. Weight in a distant band can pull a mark far out, and the centre too.", "The shares of the highest filled and the lowest empty state are means over any states that are degenerate with them. Those within 0.3 eV can differ, since a flatter band nearby can outweigh that state.", "The remaining notes are on the crystal's structure and ground state.", "The gap in r²SCAN+rVV10 is typically 20 to 30% too narrow, by our tests."], "caution": "Some of these results are doubtful; see the notes after them.", "values": {"filled_shells": {"N 2p": {"electrons_per_atom": 4.0, "centre_eV": -7.19, "lower_mark_eV": -9.1, "upper_mark_eV": -3.8}, "H 1s": {"electrons_per_atom": 0.7, "centre_eV": -4.69, "lower_mark_eV": -10.1, "upper_mark_eV": -1.3}, "Cd 4d": {"electrons_per_atom": 10.0, "centre_eV": -6.36, "lower_mark_eV": -6.6, "upper_mark_eV": -5.8}, "C 2p": {"electrons_per_atom": 3.1, "centre_eV": -3.41, "lower_mark_eV": -8.3, "upper_mark_eV": -1.3}, "Cl 3p": {"electrons_per_atom": 5.7, "centre_eV": -1.04, "lower_mark_eV": -2.8, "upper_mark_eV": -0.2}}, "shares_within_0.3_eV_of_the_valence_band_top_percent": {"Cl 3p": 91, "Cd 4d": 5, "C 2p": 3, "H 1s": 1, "the rest": 1}, "shares_within_0.3_eV_of_the_conduction_band_bottom_percent": {"Cl 3p": 20, "H 1s": 8, "C 2p": 2, "N 2p": 1, "the rest": 69}, "shares_of_the_highest_filled_state_percent": {"Cl 3p": 93, "Cd 4d": 6}, "shares_of_the_lowest_empty_state_percent": {"Cl 3p": 18, "H 1s": 11, "C 2p": 2, "N 2p": 1, "the rest": 69}}, "structure": {"cell": {"a": 7.342, "b": 18.933, "c": 6.63, "beta": 94.51}, "sites": [["N", "4a", 0, 0.0873, 0.0084], ["H", "4a", 0.0281, 0.2566, 0.4326], ["H", "4a", 0.0224, 0.0749, 0.8616], ["H", "4a", 0.1267, 0.0885, 0.0869], ["H", "4a", 0.1496, 0.1931, 0.8883], ["H", "4a", 0.172, 0.1933, 0.3306], ["H", "4a", 0.1912, 0.2957, 0.0993], ["H", "4a", 0.2576, 0.2939, 0.746], ["H", "4a", 0.273, 0.3501, 0.4343], ["H", "4a", 0.3742, 0.3696, 0.8378], ["H", "4a", 0.4239, 0.453, 0.5634], ["H", "4a", 0.4531, 0.2599, 0.2988], ["H", "4a", 0.4552, 0.1899, 0.5999], ["Cd", "4a", 0.4639, -0.0003, 0.3587], ["C", "4a", 0.0218, 0.2159, 0.9333], ["C", "4a", 0.0478, 0.2248, 0.2987], ["C", "4a", 0.0603, 0.269, 0.1072], ["C", "4a", 0.3848, 0.3234, 0.7407], ["C", "4a", 0.4045, 0.3428, 0.5196], ["Cl", "4a", 0.2197, 0.4564, 0.1298], ["Cl", "4a", 0.2238, 0.0587, 0.5888], ["Cl", "4a", 0.4414, 0.1079, 0.1099]], "relaxed_in": "r²SCAN+rVV10", "starting_structure": "a measured one from the Crystallography Open Database"}, "ground_state": {"method": "r²SCAN+rVV10", "program": "our DFT code", "energy_above_hull_meV_per_atom": 54, "magnetic_order": "none"}, "notes_on_the_results": {"notes": ["What a shell has below the lowest energy that is counted, as in the 2s bands of N, O and F, is left out, so its count can be short. That limit may run through a band here, so the marks and centres of H 1s may depend on it.", "The rest of the states lies in shells that aren't named, such as most elements' outer s, or in no orbital, as between the atoms. At the conduction-band bottom it is so large that the named shells are a poor description. Most metals' empty p shells aren't projected on, so their neighbours' counts and shares take in part of that weight.", "The remaining notes are on the crystal's structure and ground state.", "Its volume ends 7% smaller than in the measured structure from which it began. The calculation leaves out thermal and zero-point expansion.", "Learned potentials relaxed some other structures of this formula and put them higher, and DFT didn't calculate them, so one may still be lower."]}, "run_times": {"this_property": ["Our DFT code, r²SCAN+rVV10 single point with density of states (44 atoms, 4×4×4 k-mesh, 576-point k-mesh for the density of states): 2.5 min on 16 vCPUs (AMD EPYC)."]}}